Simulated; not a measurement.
{"formula": "Rb3KNp2Te6", "space_group": "C2/m", "property": "Mössbauer parameters", "of": {"nucleus": "237Np"}, "method": {"name": "r²SCAN+rVV10", "program": "dft", "known_error": "In our tests its isomer shifts missed 6 measured ones by 6 mm/s on average, of a range of 92."}, "notes": ["The parameters are for atoms at rest. They are calculated with harder PAW data than usual. Velocities are for the γ ray of 59.54 keV. The coupling is eQVzz, for the ground level's tabulated quadrupole moment Q of +3886 mb (Stone, IAEA, INDC(NDS)-0833, 2021).", "The isomer shift is against NpAl₂, from the density at the nucleus by a straight line that is fitted to the measured shifts of 6 sites. So few sites, of which only one is in a metal, make the known error itself unsure. The one of Np(VI) was missed by 16 mm/s when it was left out of the fit. We haven't compared this nucleus's calculated couplings with measured ones.", "Spin–orbit coupling is left out, which can move the gradients at and beside Np and Te. In our tests it moved some heavy elements' by next to nothing, and Bi's in Bi₂Se₃ by over half.", "The gradients are those of the magnetic state, whose order, uneven filling of the orbitals or slight distortion can give a site a gradient or an asymmetry that the structure's symmetry forbids.", "The remaining notes are on the crystal's structure and ground state.", "A partly filled 5f shell has several states in r²SCAN, and a calculation can end in one that is up to 0.1 eV per atom above the lowest, with another gap and another ranking of the magnetic orders.", "The ground state's moments on neptunium are the spins alone, without the orbital moments that spin–orbit coupling brings. The real moments on neptunium, and their order, may be quite different, or they may vanish.", "With moments on an open 5f shell, the gap in r²SCAN+rVV10 was typically one to two thirds of HSE06's in our tests, both without spin–orbit coupling, which may narrow them.", "With spin–orbit coupling a gap in r²SCAN+rVV10 is usually too narrow, so it needn't be nearer the real one than the gap without.", "r²SCAN+rVV10 can choose the wrong magnetic order, or give one to a crystal that really has none."], "caution": "The crystal's structure or ground state is in some doubt; see the notes after the results.", "values": {"sites": {"Np": {"isomer_shift_mm_per_s": 5, "quadrupole_coupling_mm_per_s": null}}}, "structure": {"cell": {"a": 21.335, "b": 4.616, "c": 10.088, "beta": 106.91}, "sites": [["Rb", "2a", 0, 0, 0], ["Rb", "4i", 0.3461, 0, 0.6654], ["K", "2c", 0, 0, 0.5], ["Np", "4i", 0.3314, 0, 0.1668], ["Te", "4i", 0.1731, 0, 0.633], ["Te", "4i", 0.1785, 0, 0.0531], ["Te", "4i", 0.4741, 0, 0.2403]], "relaxed_in": "r²SCAN+rVV10", "starting_structure": "a calculated one from the Alexandria database"}, "ground_state": {"method": "r²SCAN+rVV10", "program": "dft", "energy_above_hull_meV_per_atom": 58, "magnetic_order": "antiferromagnetic"}, "notes_on_the_results": {"notes": ["At Np the calculation gives a quadrupole coupling eQVzz of ±12.23 mm/s, from Vzz = ±6.25 and η = 0.99, with Vzz in 10²¹ V/m².", "No quadrupole coupling is given as a value, since the f shell may be partly filled, and this calculation can't be relied on for which of its orbitals are filled.", "No hyperfine field is given, since at Np it usually comes mostly from the 5f electrons' orbital moment, which needs spin–orbit coupling.", "The remaining notes are on the crystal's structure and ground state.", "Against the structure on which the magnetic orders were first compared, the lowest one's relaxation strains the crystal by up to 1.4%.", "The ground state's band edges weren't searched for again with spin–orbit coupling, so its gap with that may be too wide."]}, "run_times": {"this_property": ["r²SCAN+rVV10 single point with electric field gradients (24 atoms, 96 k-points, spin-polarised, 800 eV cutoff): 53 min on 32 vCPUs (Intel Xeon)."]}}